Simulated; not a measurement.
{"formula": "Ca2MgGe2", "space_group": "P4/mbm", "property": "electric field gradients and quadrupole couplings", "method": {"name": "r²SCAN", "program": "dft", "known_error": "In our tests on 74 crystals, none a known magnet or with a U, 83 quadrupole couplings lay typically 10% from the measured ones, but small ones can be far off, and in four salts with nearly degenerate d orbitals Fe's Mössbauer splittings were mostly 1.6 to 3 times too large."}, "notes": ["The gradients are for atoms at rest. Vzz is the tensor's principal value of largest size. A coupling is the size of eQVzz/h, for the isotope's tabulated quadrupole moment Q (Stone, IAEA, INDC(NDS)-0833, 2021).", "The gradients are those of the magnetic state, whose order, uneven filling of the orbitals or slight distortion can give a site a gradient or an asymmetry that the structure's symmetry forbids. Where it makes a site's atoms differ, the largest is given. An NQR line leaves out the hyperfine field of that order, which would split it."], "caution": "Some of these results are doubtful; see the notes after them.", "structure": {"cell": {"a": 7.281, "c": 4.535}, "sites": [["Ca", "4g", 0.1718, 0.6718, 0], ["Mg", "2b", 0, 0, 0.5], ["Ge", "4h", 0.3762, 0.8762, 0.5]], "relaxed_in": "r²SCAN", "starting_structure": "a calculated one from the Alexandria database"}, "values": {"sites": {"Ca": {"Vzz_1e21_V_per_m2": 1.6, "asymmetry": 0.04, "isotope": "43Ca", "quadrupole_coupling_size_MHz": 1.58, "highest_NQR_line_MHz": 0.338}, "Mg": {"Vzz_1e21_V_per_m2": 1.41, "asymmetry": 0.0, "Vzz_axis": "along c", "isotope": "25Mg", "quadrupole_coupling_size_MHz": 6.78, "highest_NQR_line_MHz": 2.03}, "Ge": {"Vzz_1e21_V_per_m2": -8.97, "asymmetry": 0.4, "isotope": "73Ge", "quadrupole_coupling_size_MHz": 42.5, "highest_NQR_line_MHz": 6.99}}}, "ground_state": {"method": "r²SCAN", "program": "dft", "energy_above_hull_meV_per_atom": 88, "magnetic_order": "ferromagnetic"}, "notes_on_the_results": {"notes": ["At Ca and Ge, a coarser mesh of k-points may change the gradient by up to a quarter, or by 0.04 × 10²¹ V/m² where it is small.", "The remaining notes are on the crystal's structure and ground state.", "DFT often gives a metal weak moments that the real one lacks, so this one's may not be real."]}, "run_times": {"this_property": ["r²SCAN single point with electric field gradients, 2 runs (10 atoms, spin-polarised): 27 s (784 k-points) and 47 s (1,664 k-points) on 16 vCPUs (AMD EPYC)."]}}